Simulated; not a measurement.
{"formula": "AgB2PO6", "space_group": "C2/c", "property": "relaxed structure and formation energy", "method": {"name": "r²SCAN+rVV10", "program": "dft", "known_error": "On layered crystals in our tests, it missed measured formation enthalpies by 0.08 eV per atom and volumes by 1.9% on average. Its competing phases and elements may have used any of our builds. Put on one zero, their energies agreed within 0.13 meV per atom in nine of ten, but about one magnetic run in fifty ended in another state."}, "notes": ["A learned potential took the relaxation's first steps, and DFT finished it. No distortion of lower symmetry was looked for, except any that an order of spins or orbitals brings, so the crystal may be unstable against one.", "The hull is built from a list of measured and predicted phases of these elements, in the same method. Most of those were relaxed by a learned potential and then loosely by DFT, which in a few left the potential's cell as it was.", "In our tests the cohesive energies of 22 transition metals missed by 0.4 eV per atom on average, and a compound carries its elements' errors in proportion.", "A label such as O1 counts that element's sites, in the structure's order.", "Our list of phases has no other structure of this formula, so none was compared.", "r²SCAN+rVV10 puts Cu's and Ag's filled d levels too high, so such a compound's gap is typically 0.8 to 1.5 eV too narrow, and can close."], "values": {"formation_energy_eV_per_atom": -2.104, "energy_above_hull_meV_per_atom": 105, "cohesive_energy_eV_per_atom": 5.75, "band_gap_eV": 2.54, "gap_is_direct": false, "least_direct_gap_eV": 2.61, "density_g_per_cm3": 3.83, "volume_Å3_per_atom": 11.12, "magnetic_order": "none", "dimensions_of_bonding": 3, "is_polar": false, "nearest_neighbours_Å": {"B–O": 1.37, "P–O": 1.5, "Ag–O": 2.25}, "neighbours": {"Ag": "6 O (2 at 2.25, 2 at 2.78 and 2 at 2.80 Å, the nearest two 110° apart) and 2 Ag at 2.78 Å [2 more O at 3.10 Å]", "B": "3 O (2 at 1.37 and 1 at 1.38 Å)", "P": "4 O (2 at 1.50 and 2 at 1.60 Å)", "O1": "1 B at 1.37 Å and 1 P at 1.60 Å (B–O–P 128°)", "O2": "1 P at 1.50 Å and 1 Ag at 2.25 Å (P–O–Ag 110°)", "O3": "2 B at 1.37 and 1.38 Å (132° apart) and 2 Ag at 2.78 and 2.80 Å"}, "shortest_distances_of_other_pairs_Å": {"Ag–P": 3.1}, "lowest_mixture_of_other_formulas": [{"formula": "BPO4", "space_group": "I-4", "share_of_atoms": 0.48, "formation_energy_eV_per_atom": -2.519, "structure_is_from": "the Materials Project"}, {"formula": "AgB3O5", "space_group": "Pna2_1", "share_of_atoms": 0.36, "formation_energy_eV_per_atom": -2.22, "structure_is_from": "the Materials Project"}, {"formula": "Ag3PO4", "space_group": "C2/c", "share_of_atoms": 0.16, "formation_energy_eV_per_atom": -1.253, "structure_is_by_analogy": true}], "energy_above_that_mixture_meV_per_atom": 105}, "structure": {"cell": {"a": 9.995, "b": 10.351, "c": 4.627, "beta": 111.7}, "sites": [["Ag", "4e", 0, 0.0742, 0.25], ["B", "8f", 0.191, 0.4533, 0.0667], ["P", "4e", 0, 0.7258, 0.25], ["O", "8f", 0.0792, 0.3698, 0.032], ["O", "8f", 0.1097, 0.199, 0.6701], ["O", "8f", 0.2416, 0.4727, 0.8293]], "relaxed_in": "r²SCAN+rVV10", "before_relaxation": {"source": "a calculated one from the Alexandria database", "space_group": "C2/c", "cell": {"a": 11.072, "b": 10.402, "c": 4.738, "beta": 112.1}, "sites": [["Ag", "4e", 0, 0.072, 0.25], ["B", "8f", 0.1832, 0.4577, 0.068], ["P", "4e", 0, 0.7224, 0.25], ["O", "8f", 0.0805, 0.3737, 0.022], ["O", "8f", 0.0945, 0.2027, 0.6524], ["O", "8f", 0.233, 0.4814, 0.8452]]}}, "notes_on_the_results": {"notes": ["Through its 6 O, Ag shares edges with 2 Ag and 2 B, and corners with 4 B and 2 P. Through its 3 O, B shares an edge with 1 Ag, and corners with 2 Ag, 2 B (B–O–B 132°) and 1 P. Through its 4 O, P shares corners with 2 Ag and 2 B.", "The strongest bonds, judged by their lengths, form layers, but the longer bonds between those, of which the shortest is B–O at 2.48 Å, add up to enough for the network to count as three-dimensional. They wouldn't if all were about 0.1 Å longer, so calling it three-dimensional says little about how firmly the layers hold.", "The formation energy is relative to fcc Ag, α-rhombohedral B, black P (measured enthalpies usually start from red P or else from white P, which lies higher) and O₂ molecules.", "The Ag₃PO₄ in the mixture lies 10 meV per atom below a measured form, which is in space group P-43n (COD 1007043).", "No moments survive from a start with parallel spins.", "The band gap is indirect, from the zone-boundary point k = (0, 1, 0) to Γ. The least direct gap lies at Γ. Here k is in the reciprocal axes of the conventional cell."]}, "run_times": {"relaxation_and_ground_state": ["The learned potential PET-MAD, first guess at the structure, which DFT may not use (20 atoms): 16 s on 4 vCPUs (AMD EPYC).", "r²SCAN+rVV10 single point (20 atoms, 36 k-points, spin-polarised): 15 s on 4 vCPUs (AMD EPYC).", "r²SCAN+rVV10 relaxation, 2 runs (20 atoms): 12 s (192 k-points, 2 steps) and 13 s (36 k-points, 10 steps) on 16 vCPUs (AMD EPYC).", "r²SCAN+rVV10 single point with band energies (20 atoms, 45 k-points, bands at 84 k-points): 9 s on 16 vCPUs (AMD EPYC).", "r²SCAN+rVV10 single point with band energies (20 atoms, 45 k-points, bands at 10 k-points): 15 s on 4 vCPUs (AMD EPYC).", "Together these used 12 vCPU-minutes."]}}